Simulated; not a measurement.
{"formula": "BaPdS2", "space_group": "Cmcm", "property": "electronic permittivity and Born charges", "method": {"name": "HSE06 perturbation theory, with the ions held, on the structure from r²SCAN+rVV10", "program": "dft", "known_error": "In our tests of HSE06 on 19 crystals without moments, the electronic permittivity was typically 2% from the measured one, and at worst 35% too low."}, "notes": ["The indices and the reflectance, at normal incidence, hold well below the gap and above the vibrations, and the polarisability is by Clausius and Mossotti's relation. A single permittivity is a mean over directions, and the single index and the reflectance follow from the mean electronic permittivity. The principal indices are listed lowest first, and the birefringence is their spread.", "Tensors have x along a and y in the plane of a and b, and a Born tensor is that of the atom at its site's listed position, with a row for each direction of the field.", "The structure's stability wasn't tested in HSE06."], "caution": "Some of these results are doubtful; see the notes after them.", "structure": {"cell": {"a": 6.782, "b": 10.663, "c": 5.6}, "sites": [["Ba", "4c", 0, 0.3496, 0.25], ["Pd", "4a", 0, 0, 0], ["S", "8g", 0.2374, 0.0965, 0.25]], "relaxed_in": "r²SCAN+rVV10", "starting_structure": "a calculated one from the Materials Project"}, "values": {"electronic_permittivity": 6.25, "refractive_index": 2.5, "principal_refractive_indices": [2.174, 2.518, 2.773], "birefringence": 0.599, "reflectance_below_the_gap": 0.184, "electronic_polarisability_Å3_per_formula_unit": 15.4, "electronic_permittivity_tensor": [[6.34, 0, 0], [0, 4.73, 0], [0, 0, 7.69]], "born_charges_e": [{"site": "Ba", "mean": 3.01, "tensor": [[3.05, 0, 0], [0, 3.16, 0], [0, 0, 2.82]]}, {"site": "Pd", "mean": 0.69, "tensor": [[0.98, 0, 0], [0, -0.18, 0.3], [0, 0.87, 1.28]]}, {"site": "S", "mean": -1.85, "tensor": [[-2.02, -0.8, 0], [-0.32, -1.49, 0], [0, 0, -2.05]]}]}, "ground_state": {"method": "r²SCAN+rVV10", "program": "dft", "energy_above_hull_meV_per_atom": 15, "magnetic_order": "none"}, "notes_on_the_results": {"notes": ["Where the gap without exact exchange is narrow or closed, as it is here, HSE06's electronic permittivity can be far off.", "The remaining notes are on the crystal's structure and ground state.", "In r²SCAN+rVV10, a gap as narrow as this crystal's is often half the real one, or less."]}, "run_times": {"this_property": ["HSE06 single point (8 atoms, 48 k-points): 13 s on 16 vCPUs (AMD EPYC).", "HSE06 DFPT permittivity and Born charges with their ground state (8 atoms, 48 k-points, 96-point k-mesh for the field's response in a reduced basis, 12-point k-mesh for the exact exchange in that response): 19 min on 16 vCPUs (AMD EPYC).", "Together these used 5.2 vCPU-hours."]}}